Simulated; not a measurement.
{"formula": "Cr2CAs", "space_group": "R-3m", "property": "relaxed structure and formation energy", "method": {"name": "r²SCAN", "program": "dft", "known_error": "On magnetic metals in our tests, it missed measured formation enthalpies by 0.08 eV per atom and volumes by 2% on average. Its competing phases and elements may have used any of our builds. Put on one zero, their energies agreed within 0.13 meV per atom in nine of ten, but about one magnetic run in fifty ended in another state."}, "notes": ["A learned potential took the relaxation's first steps, and DFT finished it. No distortion of lower symmetry was looked for, except any that an order of spins or orbitals brings, so the crystal may be unstable against one.", "The hull is built from a list of measured and predicted phases of these elements, in the same method. Most of those were relaxed by a learned potential and then loosely by DFT, which in a few left the potential's cell as it was.", "In our tests the cohesive energies of 22 transition metals missed by 0.4 eV per atom on average, and a compound carries its elements' errors in proportion.", "The states at the Fermi level are averaged over about 0.1 eV.", "r²SCAN puts the magnetic metals Cr, Fe and Co too low in energy beside many of their compounds, so one that has been made can seem unstable, most of all where that element is among its competing phases. In our tests, the formation energies of CoSb, Co₂P, Zr₂Co, HfCo₂, FeGe, FeSi and Cr₃Si lay about 0.1 to 0.2 eV per atom above measured ones, but those of Pt's alloys with Cr or Fe (CrPt₃, FePt, FePt₃ and Fe₃Pt) lay about as far below.", "r²SCAN can give a metal moments that are too large, or that the real one lacks, and can choose the wrong order."], "values": {"formation_energy_eV_per_atom": -0.092, "energy_above_hull_meV_per_atom": 112, "cohesive_energy_eV_per_atom": 4.46, "band_gap_eV": 0.0, "states_at_fermi_level_per_eV_per_atom": 0.29, "unenhanced_sommerfeld_coefficient_mJ_per_K2_per_mol_of_atoms": 0.69, "density_g_per_cm3": 6.57, "volume_Å3_per_atom": 12.06, "magnetic_order": "antiferromagnetic", "kind_of_order_is_decided_in_this_method": true, "net_moment_μB_per_formula_unit": 0.0, "dimensions_of_bonding": 3, "is_polar": false, "nearest_neighbours_Å": {"Cr–C": 2.06, "Cr–As": 2.59}, "neighbours": {"Cr": "3 C at 2.06 Å, 3 As at 2.59 Å and 3 Cr at 2.70 Å [CrC₃As₃ octahedron, angles 74 to 98°]", "C": "6 Cr at 2.06 Å", "As": "6 Cr at 2.59 Å"}, "lowest_mixture_of_other_formulas": [{"formula": "CrAs", "space_group": "P6_3/mmc", "share_of_atoms": 0.5, "formation_energy_eV_per_atom": -0.404, "structure_is_from": "the Materials Project"}, {"formula": "Cr3C2", "space_group": "Pnma", "share_of_atoms": 0.417, "formation_energy_eV_per_atom": -0.004, "structure_is_from": "the Materials Project"}, {"formula": "C", "share_of_atoms": 0.083}], "energy_above_that_mixture_meV_per_atom": 112}, "structure": {"cell": {"a": 3.115, "c": 17.227}, "sites": [["Cr", "6c", 0, 0, 0.275], ["C", "3a", 0, 0, 0], ["As", "3b", 0, 0, 0.5]], "relaxed_in": "r²SCAN", "before_relaxation": {"source": "a calculated one from the Alexandria database", "space_group": "R-3m", "cell": {"a": 2.944, "c": 18.032}, "sites": [["Cr", "6c", 0, 0, 0.277], ["C", "3a", 0, 0, 0], ["As", "3b", 0, 0, 0.5]]}}, "notes_on_the_results": {"notes": ["Through its 3 C and 3 As, Cr shares edges with 12 Cr, and corners with 6 Cr (Cr–C/As–Cr 180°).", "The formation energy is relative to antiferromagnetic bcc Cr, graphite and black As (not its usual form).", "Another structure of this formula, one built by analogy with a form of V₂CAs, in space group P6_3/mmc, lies 41 meV per atom below the crystal. That structure has a formation energy of −0.133 eV per atom and 11.9 Å³ per atom, and is listed with 8 atoms in its primitive cell. On its own mesh of k-points, that structure's gap is zero in r²SCAN (a full calculation may find another magnetic order, and a gap that differs by about 1 eV).", "Its electrons could fill whole bands, but these overlap the next by at least 1.08 eV."]}, "run_times": {"relaxation_and_ground_state": ["The learned potential PET-OMat, first guess at the structure, which DFT may not use (4 atoms): 11 s on 4 vCPUs (AMD EPYC).", "r²SCAN single point, 20 runs: from 5 s (4 atoms, 1,323 k-points, light settings) to 13 s (8 atoms, 675 k-points, spin-polarised, light settings) on 4 vCPUs, summing to 3.1 min.", "r²SCAN single point, 10 runs (spin-polarised): from 7 s (8 atoms, 686 k-points, light settings) to 12 s (8 atoms, 1,024 k-points) on 16 vCPUs, summing to 92 s.", "r²SCAN relaxation, 4 runs (4 atoms, spin-polarised): from 16 s (1,024 k-points, 5 steps) to 21 s (1,024 k-points, 7 steps) on 4 vCPUs (AMD EPYC), summing to 70 s.", "r²SCAN relaxation, 4 runs (spin-polarised): from 11 s (8 atoms, 512 k-points, 6 steps) to 30 s (4 atoms, 6,125 k-points, 6 steps) on 16 vCPUs (AMD EPYC), summing to 78 s.", "r²SCAN single point with band energies (8 atoms, 1,024 k-points, bands at 228 k-points, spin-polarised): 12 s on 16 vCPUs (AMD EPYC).", "Together these used 66 vCPU-minutes."]}}